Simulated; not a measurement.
{"formula": "Tl2TeO2F4", "space_group": "C2/m", "property": "Bader charges", "method": {"name": "r²SCAN+rVV10, with Bader's analysis of the density", "program": "our DFT code", "known_error": "In our tests on over 100 crystals, our DFT code's and VASP's mean charges of an element differed by 0.01 e in the median, and by about 0.3 e at most, in perchlorates, where our DFT code's match a calculation with all the electrons."}, "notes": ["A Bader charge is not an oxidation state: in a salt it's usually smaller, and in an alloy it also counts how the atoms share the space.", "Our own script averages the atoms' charges, and gives any maximum of the density on a bond between two like atoms of a non-metal or metalloid to those atoms.", "The values leave out spin–orbit coupling.", "The remaining notes are on the crystal's structure and ground state.", "The gap in r²SCAN+rVV10 is typically 20 to 30% too narrow, by our tests."], "caution": "The crystal's structure or ground state is in some doubt; see the notes after the results.", "structure": {"cell": {"a": 10.564, "b": 5.757, "c": 4.824, "beta": 92.48}, "sites": [["Tl", "4i", 0.3134, 0, 0.6977], ["Te", "2a", 0, 0, 0], ["O", "4i", 0.1532, 0, 0.1863], ["F", "8j", 0.062, 0.2427, 0.7625]], "relaxed_in": "r²SCAN+rVV10", "starting_structure": "a calculated one, made by putting other elements into a structure from the Materials Project or the Crystallography Open Database and relaxing it with the learned potential PET-OMat"}, "values": {"mean_charges_e": {"Tl": 0.88, "Te": 3.52, "O": -1.15, "F": -0.74}, "mean_basin_volumes_Å3": {"Tl": 26.4, "Te": 8.5, "O": 15.2, "F": 13.7}}, "ground_state": {"method": "r²SCAN+rVV10", "program": "our DFT code", "energy_above_hull_meV_per_atom": 29, "magnetic_order": "none"}, "notes_on_the_results": {"notes": ["The remaining notes are on the crystal's structure and ground state.", "The crystal's strongest bonds, judged by their lengths, formed layers before its relaxation, and now form a three-dimensional network."]}, "run_times": {"this_property": ["Our DFT code, r²SCAN+rVV10 single point with Bader charges (9 atoms, 256 k-points): 26 s on 4 vCPUs (Intel Xeon)."]}}